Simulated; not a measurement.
{"formula": "Y4RuPt", "space_group": "C2/c", "property": "optical response and colour of a metal", "method": {"name": "r²SCAN", "program": "dft", "known_error": "In our tests on 21 metals, its reflectance near 633 nm missed the measured one by 4 percentage points in the median, but by 19 to 28 in copper, TiN and AuAl₂, and in an earlier test by 38 in VN."}, "notes": ["The spectrum is that of independent particles, without local fields or spin–orbit coupling. The free electrons' damping isn't calculated, but taken as 0.1 eV. The transitions between bands are smeared by 0.1 eV, and their lifetimes, which would smooth peaks and dips, are left out.", "A reflectance is a flat surface's at normal incidence, and the colour is that of its mirror reflection in daylight. They and ε are means over polarisations. The film is free-standing and has that mean ε, and the sunlight is AM1.5G. The sphere is far smaller than the wavelength, and a value for a range is a mean over photon energy.", "The lowest plasmon is taken as the first energy at which ε₁ rises through zero with an ε₂ under 2, or under 5 if that zero is sharp. The strongest peak of energy loss can lie far higher. Over 8 eV ε₁ often grazes zero, so the plasmon can be many eV wide, and another zero could have counted. Its energy hasn't been tested against measurement."], "values": {"unscreened_plasma_energy_of_free_electrons_eV": 2.12, "least_unscreened_plasma_energy_over_polarisations_eV": 1.62, "polarisation_of_plasmon_and_onset": "in the direction in which the crystal conducts best", "lowest_plasmon_eV": 12.01, "interband_onset_eV": null, "reflectance_percent": {"450 nm": 48, "550 nm": 47, "633 nm": 48, "650 nm": 49}, "permittivity_at_633_nm": {"ε1": 0.52, "ε2": 15}, "interband_ε2": {"0.5 eV": 75, "0.75 eV": 41, "1 eV": 29, "1.25 eV": 23, "1.5 eV": 20, "2 eV": 15, "3 eV": 13, "5 eV": 7.1}, "colour_CIELAB": {"L*": 74, "a*": 2, "b*": -1, "C*": 2}, "sunlight_absorbed_by_an_opaque_piece_percent": 46, "daylight_through_a_10_nm_film_percent": 30, "width_of_hyperbolic_range_eV": 0.0, "absorption_of_a_small_sphere_in_water_um2_per_um3": {"400 to 700 nm": 17, "700 to 1350 nm": 6.6}, "mean_interband_ε2_from_800_to_2500_nm": 34}, "structure": {"cell": {"a": 9.01, "b": 13.028, "c": 6.386, "beta": 124.93}, "sites": [["Y", "8f", 0.1281, 0.1769, 0.1], ["Y", "8f", 0.2014, 0.4374, 0.2744], ["Ru", "4e", 0, 0.998, 0.25], ["Pt", "4e", 0, 0.6352, 0.25]], "relaxed_in": "r²SCAN", "starting_structure": "a calculated one from the Alexandria database"}, "ground_state": {"method": "r²SCAN", "program": "dft", "energy_above_hull_meV_per_atom": 21, "magnetic_order": "none"}, "notes_on_the_results": {"notes": ["The free electrons' plasma energy is 2.12 eV (2.6 nearly perpendicular to the bc plane, 2.1 at 9° from c and 1.6 along b). The plasmon is given for light polarised in the direction in which the crystal conducts best. That polarisation's ε₁ first rises through zero at 1.47 eV, but with an ε₂ of 18 that is too damped to count as a plasmon. The lowest zero that is sharp, or has little loss, is the plasmon at 12.01 eV.", "For light polarised in the direction in which the crystal conducts best, the ε₂ of the transitions between bands is already over 1 at 0.3 eV, the lowest energy that is looked at, so no onset is given. A clear window, in which it stays under 1 just above the plasmon, is looked for only where the plasmon lies under 5 eV.", "At 633 nm, by axis, ε is −0.86 + 14i along c, −0.26 + 17i along b and 2.7 + 14i perpendicular to the bc plane. Depending on the polarisation, the reflectance runs from 44 to 51%, a contrast of 7 points.", "The absorption of a small sphere of it in water has no strong, clear peak between 0.5 and 5 eV, but rises to 74 μm² per μm³ by 5 eV. The sphere's plasmon needs ε₁ near −3.5 and a small ε₂.", "From 1.21 eV to 2.01 eV, ε₁ is negative for one polarisation and positive for another, and that is the widest of several such stretches. But to count as hyperbolic it has to be larger in size than ε₂ in both, and no such range is 0.05 eV wide. Within that stretch it comes nearest at 1.40 eV, where ε is −4.4 + 20i at 20° from a and 2.8 + 24i along b."]}, "run_times": {"this_property": ["r²SCAN single point with independent-particle optics (12 atoms, 224 k-points, 225 bands, k·p interpolation between the k-points): 63 s on 16 vCPUs (AMD EPYC)."]}}